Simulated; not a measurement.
{"formula": "BaPt2Si4", "space_group": "I4/mmm", "property": "plasma frequency and Fermi velocity", "method": {"name": "r²SCAN", "program": "The DFT code and BoltzTraP2 26.3.1", "known_error": "In our tests on 28 metals, its plasma frequencies missed the measured ones by 13% in the median and were mostly too high, most of all in the magnets Fe and FeSn, at 1.7 and 2.6 times the measured."}, "notes": ["BoltzTraP2 interpolated the bands from 876 irreducible k-points. The sums over the Fermi surface are at 300 K, without spin–orbit coupling. The plasma frequency is Drude's, unscreened. All electrons are taken to have one mean free path λ, which isn't calculated. Correlations that make electrons heavier are left out."], "values": {"plasma_frequency_eV": 4.42, "rms_fermi_velocity_1e5_m_per_s": 5.87, "resistivity_times_mean_free_path_1e-16_ohm_m2": 15.9, "lowest_plasma_frequency_eV": 4.31, "highest_plasma_frequency_eV": 4.63, "resistivity_times_mean_free_path_along_best_axis_1e-16_ohm_m2": 14.1, "resistivity_times_mean_free_path_along_worst_axis_1e-16_ohm_m2": 17.0}, "structure": {"cell": {"a": 6.894, "c": 6.286}, "sites": [["Ba", "2a", 0, 0, 0], ["Pt", "4d", 0, 0.5, 0.25], ["Si", "8j", 0.2547, 0.5, 0]], "relaxed_in": "r²SCAN", "starting_structure": "a calculated one from the Alexandria database"}, "ground_state": {"method": "r²SCAN", "program": "dft", "energy_above_hull_meV_per_atom": 101, "magnetic_order": "none"}, "notes_on_the_results": {"notes": ["The plasma frequency is 4.31 eV in the ab plane and 4.63 along c, with a root mean square of 4.42. On their own k-mesh, these sums have 0.46 states per eV and atom at the Fermi level.", "The resistivity times λ is 17.0 × 10⁻¹⁶ Ω m² in the ab plane and 14.1 along c, with a harmonic mean of 15.9."]}, "run_times": {"this_property": ["r²SCAN single point with band energies, 2 runs (7 atoms, 7×7×7 k-mesh): 11 s (bands at 59 k-points) and 13 s (bands at 138 k-points) on 4 vCPUs (AMD EPYC).", "r²SCAN single point with band energies, 5 runs (7 atoms, 7×7×7 k-mesh): from 6 s (bands at 320 k-points) to 19 s (bands at 876 k-points) on 16 vCPUs, summing to 43 s.", "BoltzTraP2, band interpolation and Boltzmann transport, 4 runs (7 atoms, 5 bands): from 6 s (59 irreducible k-points) to 18 s (876 irreducible k-points) on 4 vCPUs (AMD EPYC), summing to 41 s.", "Together these used 16 vCPU-minutes."]}}